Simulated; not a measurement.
{"formula": "Ca2CrHfO6", "space_group": "P2_1/c", "property": "surface energy and band edges", "of": {"face": "(0 0 1)", "terminations": ["2 O, with CrHf at 0.35 Å beneath it as cut", "O, with 2 Ca at 0.09 Å beneath it as cut"]}, "method": {"name": "r²SCAN+U (U = 1 eV on Cr) on a slab, with HSE06 for the band edges that are marked so", "program": "dft", "known_error": "Magnets with a gap are untested, and on ten faces of other crystals ionisation energies were on average 0.8 eV too low in r²SCAN and 0.4 eV off in HSE06, and up to 1.7 and 1.1 too low. No slab in those tests had a U."}, "notes": ["The slab was started in the crystal's magnetic order, and no other was tried at the face.", "The band edges are the crystal's own, and leave out the face's states in the gap, which either side may hold.", "The moments are sizes, for each element's outermost atoms, however deep those lie. Each is within a sphere whose radius is about 0.4 of its atom's shortest bond, so a change in that bond at the face changes the value by that alone.", "The cut breaks 19.9 Ca–O (2.35 to 2.73 Å), 3.3 Cr–O (1.90 Å) and 3.3 Hf–O (2.07 Å) bonds per nm², for the two new faces together.", "The slab's two sides differ, so its energy and stress are their means, and any pair of numbers is in the order of the terminations.", "The slab is bare and stoichiometric. A learned potential (PET-OMat) chose its cut and starting positions, from which r²SCAN+U relaxed it, with its middle held. A reconstruction may have been missed.", "The values leave out spin–orbit coupling.", "The remaining notes are on the crystal's structure and ground state.", "r²SCAN+U can choose the wrong magnetic order, or give one to a crystal that really has none."], "caution": "Some of these results are doubtful; see the notes after them.", "structure": {"cell": {"a": 5.425, "b": 5.566, "c": 9.377, "beta": 125}, "sites": [["Ca", "4e", 0.237, 0.0467, 0.7489], ["Cr", "2a", 0, 0, 0], ["Hf", "2d", 0.5, 0, 0.5], ["O", "4e", 0.1528, 0.2133, 0.4521], ["O", "4e", 0.2375, 0.6982, 0.4563], ["O", "4e", 0.3243, 0.0249, 0.2382]], "relaxed_in": "r²SCAN+U (U = 1 eV on Cr)", "starting_structure": "a calculated one from the Alexandria database", "slab": {"atoms": 60, "thickness_A": 23.0, "surface_cell": {"a": 5.43, "b": 5.57, "gamma": 90.0}}}, "values": {"mean_surface_energy_J_per_m2": 1.3, "ionisation_energy_eV": [5.59, 3.9], "electron_affinity_eV": [4.83, 3.14], "ionisation_energy_hse06_eV": [6.83, 5.01], "electron_affinity_hse06_eV": [4.55, 2.73], "filled_surface_states_above_valence_top_eV": 0.31, "mean_tensile_surface_stress_averaged_over_directions_N_per_m": 1.2, "outer_atoms_move_out_from_slab_middle_A": [{"O": -0.06}, {"O": -0.01}], "moment_within_spheres_of_topmost_atoms_μB": [{"Cr": 1.58}, {"Cr": 1.65}], "their_moment_within_spheres_in_the_crystal_μB": [{"Cr": 1.71}, {"Cr": 1.71}]}, "ground_state": {"method": "r²SCAN+U", "program": "dft", "energy_above_hull_meV_per_atom": 42, "magnetic_order": "ferromagnetic"}, "notes_on_the_results": {"notes": ["In HSE06 the crystal and the slab may have their open shells in different states, so its band edges are less sure.", "In the slab's middle, the orbitals that have a U started from the crystal's own filling. Near its faces they went on from a thinner slab's, which had started from that too. The free atoms were slightly shaken. Some or all of the outer Cr ions ended in another filling than the crystal's. The outer ions' other fillings weren't searched, and one may lie lower.", "The remaining notes are on the crystal's structure and ground state.", "In our tests on oxides of tetravalent or pentavalent Cr, so narrow a gap in r²SCAN with a U was typically a quarter of HSE06's. So it may be several times too narrow, though the only one that we could set against measurement was too wide."]}, "run_times": {"this_property": ["The learned potential PET-OMat, first guess at the structure, which DFT may not use (20 atoms): 7 s on 4 vCPUs (AMD EPYC).", "The learned potential PET-OMat, screening and relaxations of candidate slabs, 4 runs (at most 96 atoms): from 2.0 min (1 face) to 4.4 min (14 faces) on 16 vCPUs, summing to 11 min.", "r²SCAN+U relaxation in a fixed cell, 8 runs (spin-polarised): from 69 s (20 atoms, 180 k-points, 6 steps) to 4.1 min (40 atoms, 15 k-points, cell with vacuum, 7 steps) on 16 vCPUs, summing to 21 min.", "r²SCAN+U single point, 11 runs (spin-polarised): from 20 s (20 atoms, 180 k-points) to 4.1 min (60 atoms, 36 k-points, cell with vacuum) on 16 vCPUs, summing to 18 min.", "r²SCAN+U single point with band energies, 3 runs (spin-polarised): from 15 s (20 atoms, 90 k-points, bands at 1 k-point) to 8.8 min (60 atoms, 36 k-points, bands at 38 k-points, cell with vacuum) on 16 vCPUs (AMD EPYC), summing to 14 min.", "r²SCAN+U single point with band energies (20 atoms, 36 k-points, bands at 1 k-point, spin-polarised): 22 s on 4 vCPUs (Intel Xeon).", "HSE06 single point with band energies (20 atoms, 36 k-points, bands at 3 k-points, spin-polarised): 86 s on 16 vCPUs (AMD EPYC).", "HSE06 single point, 2 runs (40 atoms, 9 k-points, spin-polarised, cell with vacuum): 59 min to 2.7 h each on 16 vCPUs.", "Together these used 77 vCPU-hours.", "These runs were for 3 cuts of its faces together."]}}